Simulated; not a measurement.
{"formula": "Ca4SiP", "space_group": "P4/mmm", "property": "relaxed structure and formation energy", "method": {"name": "r²SCAN", "program": "dft", "known_error": "On alloys and other crystals with few anions or none in our tests, it missed measured formation enthalpies by 0.05 eV per atom and volumes by 1.5% on average. Its competing phases and elements may have used any of our builds. Put on one zero, their energies agreed within 0.13 meV per atom in nine of ten, but about one magnetic run in fifty ended in another state."}, "notes": ["A learned potential took the relaxation's first steps, and DFT finished it. No distortion of lower symmetry was looked for, except any that an order of spins or orbitals brings, so the crystal may be unstable against one.", "The hull is built from a list of measured and predicted phases of these elements, in the same method. Most of those were relaxed by a learned potential and then loosely by DFT, which in a few left the potential's cell as it was.", "The states at the Fermi level are averaged over about 0.1 eV.", "The formation energy is relative to fcc Ca, diamond Si and black P (measured enthalpies usually start from red P or else from white P, which lies higher).", "Our list of phases has no other structure of this formula, so none was compared."], "structure": {"cell": {"a": 4.941, "c": 6.967}, "sites": [["Ca", "4i", 0, 0.5, 0.2518], ["Si", "1a", 0, 0, 0], ["P", "1d", 0.5, 0.5, 0.5]], "relaxed_in": "r²SCAN", "before_relaxation": {"source": "a calculated one from the Alexandria database", "space_group": "P4/mmm", "cell": {"a": 4.958, "c": 6.968}, "sites": [["Ca", "4i", 0, 0.5, 0.2507], ["Si", "1a", 0, 0, 0], ["P", "1d", 0.5, 0.5, 0.5]]}}, "values": {"formation_energy_eV_per_atom": -0.818, "energy_above_hull_meV_per_atom": 17, "cohesive_energy_eV_per_atom": 3.55, "band_gap_eV": 0.0, "states_at_fermi_level_per_eV_per_atom": 0.42, "unenhanced_sommerfeld_coefficient_mJ_per_K2_per_mol_of_atoms": 0.98, "density_g_per_cm3": 2.14, "volume_Å3_per_atom": 28.35, "magnetic_order": "none", "dimensions_of_bonding": 3, "is_polar": false, "nearest_neighbours_Å": {"Ca–P": 3.02, "Ca–Si": 3.03}, "neighbours": {"Ca": "2 P at 3.02 Å and 2 Si at 3.03 Å [CaP₂Si₂ tetrahedron]", "Si": "8 Ca at 3.03 Å [cube]", "P": "8 Ca at 3.02 Å [PCa₈ cube]"}, "shortest_distances_of_other_pairs_Å": {"Ca–Ca": 3.46}, "lowest_mixture_of_other_formulas": [{"formula": "Ca2Si", "space_group": "Pnma", "share_of_atoms": 0.5, "formation_energy_eV_per_atom": -0.544, "structure_is_from": "the Materials Project"}, {"formula": "Ca5P3", "space_group": "P6_3/mcm", "share_of_atoms": 0.444, "formation_energy_eV_per_atom": -1.267, "structure_is_by_analogy": true}, {"formula": "Ca", "share_of_atoms": 0.056}], "energy_above_that_mixture_meV_per_atom": 17}, "notes_on_the_results": {"notes": ["The relaxed crystal is itself among the listed phases, one from Alexandria.", "Weak moments appear on a coarse mesh of k-points, but not on the finest."]}, "run_times": {"relaxation_and_ground_state": ["The learned potential PET-MAD, first guess at the structure, which DFT may not use (6 atoms): 10 s on 4 vCPUs (AMD EPYC).", "r²SCAN single point, 11 runs: from 8 s (6 atoms, 245 k-points, light settings) to 27 s (6 atoms, 490 k-points, spin-polarised) on 4 vCPUs (AMD EPYC), summing to 2.4 min.", "r²SCAN relaxation (6 atoms, 216 k-points, spin-polarised, 5 steps): 11 s on 16 vCPUs (AMD EPYC).", "r²SCAN single point with band energies (6 atoms, 256 k-points, bands at 144 k-points): 12 s on 4 vCPUs (AMD EPYC).", "Together these used 14 vCPU-minutes."]}}